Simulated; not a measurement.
{"defect": "a dangling bond on Ge, backed by two Ge and one Si", "passivant": "N in place of the Ge", "place": "0.5 Å into the Si₀.₂₅Ge₀.₇₅ from interface 2, relaxed Si₀.₂₅Ge₀.₇₅(001) under SiO₂", "stack": "SiO₂ on relaxed Si₀.₂₅Ge₀.₇₅(001)", "series": ["one dangling bond's passivants (at H109, a dangling bond on Ge, backed by two Ge and one Si) in a stack of SiO₂ on relaxed Si₀.₂₅Ge₀.₇₅(001), by the passivant", "N in place of the Ge on the dangling bonds in a stack of SiO₂ on relaxed Si₀.₂₅Ge₀.₇₅(001)", "N in place of the X (X is the site's own atom), at the dangling bond that H109 leaves in a stack of SiO₂ on relaxed Si₀.₇₅Ge₀.₂₅(001), and in stacks of the same bonding, by the channel's share of Ge"], "model": "The clean cell has 212 atoms and is 11.2 × 11.2 Å in the plane. It repeats 18 Å of Si₀.₂₅Ge₀.₇₅ and 12 Å of amorphous SiO₂, with no vacuum. In the plane the Si₀.₂₅Ge₀.₇₅ has r²SCAN's lattice constant (a = 5.611 Å). The alloy is ordered, but its atoms that bond to the film's anions are all Si, and those that bear H are Ge. Its band edges are those of a 16-atom cell of another order, which in r²SCAN lay within 0.06 eV (about 10% of the gap) of the mean of six random 64-atom ones. The film is one small, fully bonded network of about 2.2 g/cm³, which stands in for the glass. The channel's atoms with one, two and three bonds to O number 5, 2 and 1 at interface 1, and 4, 3 and 2 at interface 2. The cell has the bonds of a model of SiO₂ on relaxed Si₀.₅Ge₀.₅(001). That is one of 48 networks that were annealed by switching bonds under a model of springs, with four H atoms on chosen sorts of site. The learned potential PET-MAD relaxed the lowest, and r²SCAN chose among eight for a low energy, a clean gap, a small field in the channel and a usual density. The cell was aged until 47 anneals and pushes with PET-MAD proposed nothing that r²SCAN put 0.01 eV lower. r²SCAN then relaxed its atoms and its period. A real interface has many local structures, and this is only one. The alloy's order has two planes of pure Ge and two of half Ge in turn, which a trend with depth will follow.", "method": "Plane-wave PAW DFT in our DFT code, with waves that fade out about a cutoff of 510 eV and end at 561, the one k-point (¼, ¼, ¼) and 0.01 eV of Gaussian smearing. The meta-GGA r²SCAN and the screened hybrid HSE06 each relaxed all the atoms, at a fixed lattice. The learned potential PET-MAD, which knows no charge, relaxed 10 starts of the bare defect and 15 with the passivant, and proposed their forms. Rough neutral single points, and then the relaxed states' orbitals, suggested which charges could be stable with the Fermi level between about -1.6 and 2.5 eV on HSE06's scale below. No charge past ±4 was tried, nor past ±2 in a cell that differs from the clean one only by an O atom or an added H. r²SCAN relaxed the likeliest forms, and any that were built by rule, with the charge +1, 0 or −1 when bare and +1, 0, −1 or −2 with the passivant. HSE06 relaxed the lowest of them, and further starts. Each charge's lowest state was then solved again with a free spin and a search for lower electronic states. A charge counts only if it stays at the defect, and its periodic images are removed by this study's own solution of Komsa and Pasquarello's model for layered dielectrics. The single points are only of the charges that HSE06 holds. So small a cell can't show a shallow level. A layer's band edges are calculated apart, in the same functional on a k-mesh, and lined up by the potential at its inner atoms. They are the bulk material's, and lack a thin layer's confinement, though a monolayer's are those of the lone sheet. A crystal's have r²SCAN's shift from spin–orbit coupling, which nothing else has, and a glass's lie in the tails of its bands. No energy has vibrations or temperature.", "known_errors": "Against 10 measured activation energies of H₂'s reaction with dangling bonds and of the H's loss, with zero-point terms, HSE06 was 0.35 eV off on average (16% of their size). That missed our marks, but beat predicting no change between like cases. The others' mean misses were: HISS 0.36 eV (17%), r²SCAN 0.39 eV (18%). At the Si and Ge of a channel, its barriers counted from H₂ in the gas were on average 0.33 eV too low (21%), and its energies to free an H atom 0.48 eV too high (18%). Some of the measured barriers count from H₂ dissolved in the oxide, which could move that first error by 0.1 eV (6%) either way. Those are all in Si, SiGe, SiC or SiO₂, and no other material's, passivant's or step's energy was checked. r²SCAN's anharmonic X–H stretches were on average 2.6% from 12 measured ones, some of them on free surfaces. That failed our check, as it did no better between like cases than predicting no change. Against 10 measured levels of dangling bonds at Si and SiC under SiO₂, HSE06 was 0.58 eV off on average (28% of the gap). That failed our check, as it did no better between like cases than predicting no change. On Si its +1/0 levels were on average 0.31 eV too low (28%), and its 0/−1 levels 0.13 eV too high (12%). On SiC those of a C adatom over a second-layer C, which may not be the measured centre, were 2.01 eV too high (62%). Against 46 measured levels of main-group defects in bulk crystals, placed in the middle of such stacks' channels, HSE06 gave a value for 43, and was 0.13 eV off on average (7% of the gap). That missed our marks, but beat predicting no change between like cases. Against 24 measured levels of transition metals placed likewise, HSE06 was 0.18 eV off on average (13% of the gap). That passed our check. Against 9 measured levels in insulators, which are less surely assigned, HSE06 gave a value for 7, and was 0.54 eV off on average (8% of the insulator's calculated gap), mostly too low. That missed our marks, but beat predicting no change between like cases. Against 36 measured valence offsets at insulators, HSE06 was 0.73 eV off on average (36% of their size), mostly too low. That missed our marks, but beat predicting no change between like cases. HSE06's isotropic hyperfine couplings were a median of 22% from 9 measured ones. That missed our marks, but beat predicting no change between like cases. This stack's HSE06 barrier for electrons from Si₀.₂₅Ge₀.₇₅ into amorphous SiO₂, as a mean over its interfaces, is 0.81 eV (26%) under one laboratory's measurement. A 4×4 k-mesh moved r²SCAN's formation energies of seven defects by up to 0.03 eV (about 1%) in a stack on Si that is 12 Å wide, and a Si vacancy's by 0.18 eV (about 5%) in one of 11 Å. The search for forms had one round unless the method says two, and it can miss a lower one, above all in a glass. After one round, a harder search put some charge over 0.1 eV lower in r²SCAN in 18 of 70 random defects, by 0.55 eV on average (19% of those formation energies) and up to 1.3. After two, a third round did so in 8 of 50 others, by 0.47 eV on average (23% of those formation energies) and up to 1.0. A state with fewer than two unpaired electrons had our DFT code's light search for lower electronic states, and its standard one lowered none of 180 such states. In 139 defects, VASP's r²SCAN levels on the same structures differed by 0.02 eV on average (0.8% of the first layer's HSE06 gap). In 73 cases drawn at random, a wider search from another seed found a passivated form over 0.1 eV lower in r²SCAN for 21, by up to 3.44 eV (74% of its binding energy). In 69 cases, VASP's r²SCAN binding energy on the same structures differed by 0.03 eV on average (0.5%).", "notes": ["At a level outside the gap of Si₀.₂₅Ge₀.₇₅, one of the two charges would in time give its carrier to those bands. It stays at the defect here, since this thin cell's gap is wider or its own atoms hold it.", "With the passivant: In HSE06's charge −1 the unpaired carrier is diffuse, with 54% of its spin near the defect and at most 13% on any atom, and the level 0/−1 lies near or past a band edge. So that may be a shallow state which this small cell confines, and whose depth it can't give."], "conventions": "Edges, levels and orbitals count from each functional's own valence edge of Si₀.₂₅Ge₀.₇₅, where that layer comes nearest to the bare defect. A built-in field makes that edge vary with depth, which moves any energy that changes the charge. A binding energy is what it takes to remove the passivant, and a reaction energy is negative where passivation gives energy off. A solid element has its r²SCAN structure, a dense k-mesh, and no spin unless it's Cr, Mn, Fe, Co or Ni. An energy at an edge or at mid-gap has the Fermi level there in Si₀.₂₅Ge₀.₇₅, and each defect in its lowest held charge. Atoms keep their numbers in the clean stack, added ones follow those, and z runs across the layers. Each near atom is at its periodic image nearest the defect, so a bond may cross the cell's edge. An IAO charge is an atom's charge in our DFT code's intrinsic atomic orbitals.", "band_edges_eV": {"HSE06": {"Si₀.₂₅Ge₀.₇₅": {"valence": 0.0, "conduction": 0.83}, "amorphous SiO₂": {"valence": -4.38, "conduction": 3.09}}, "HISS": {"Si₀.₂₅Ge₀.₇₅": {"valence": 0.0, "conduction": 1.11}, "amorphous SiO₂": {"valence": -4.92, "conduction": 3.62}}, "TASK": {"Si₀.₂₅Ge₀.₇₅": {"valence": 0.0, "conduction": 0.82}, "amorphous SiO₂": {"valence": -4.14, "conduction": 4.36}}, "r²SCAN": {"Si₀.₂₅Ge₀.₇₅": {"valence": 0.0, "conduction": 0.48}, "amorphous SiO₂": {"valence": -3.74, "conduction": 2.62}}, "G₀W₀ from HSE06, in the bulk crystal, on HSE06's scale, with no like correction to the defect's levels": {"known_error": "G₀W₀'s edges aren't shown to be better than the hybrids'. It has no vertex terms or vibrations, its gap of Si is 1.41 eV, or 26% over the 1.12 measured at room temperature, and a start from r²SCAN made seven crystals' gaps 6 to 15% narrower.", "Si₀.₂₅Ge₀.₇₅": {"valence": -0.53, "conduction": 0.48}}}, "reaction_energy_at_mid-gap_eV": {"exchanging atoms with N₂ molecules and Ge": {"HSE06": -0.02, "HISS": -0.07, "r²SCAN": -0.05}}, "effect on the gap of Si₀.₂₅Ge₀.₇₅": {"bare, it has a deep level in the gap; with the passivant, it is neutral across the gap": ["HSE06", "HISS"], "bare, it has the charge −1 across the gap, as a fixed charge or an ionised acceptor; with the passivant, it has a deep level in the gap": ["TASK"], "bare, it has the charge −1 across the gap, as a fixed charge or an ionised acceptor; with the passivant, it is neutral across the gap": ["r²SCAN"]}, "lowest_held_charges_as_the_Fermi_level_rises_through_that_gap": {"bare": {"HSE06": ["0", "−1"], "HISS": ["0", "−1"], "TASK": ["−1"], "r²SCAN": ["−1"]}, "passivated": {"HSE06": ["0"], "HISS": ["0"], "TASK": ["0", "−2"], "r²SCAN": ["0"]}}, "charge_transition_levels_eV": {"bare": {"+1/0": {"HSE06": -0.54, "HISS": -0.44, "TASK": -0.92, "r²SCAN": -0.72}, "0/−1": {"HSE06": 0.01, "HISS": 0.3, "TASK": -0.16, "r²SCAN": -0.2}}, "passivated": {"0/−1": {"HSE06": 0.96, "HISS": 1.27, "TASK": 0.94}, "−1/−2": {"HSE06": 1.09, "HISS": 1.24, "TASK": 0.56}}}, "agreement_of_the_functionals": {"all_give_the_reaction_with_the_elements_one_sign": true}, "bare_at_mid-gap_in_HSE06": [{"charge": "−1", "net_spin_moment_mu_B": 0, "atoms": [{"atom": "Ge3", "bonds_angstrom": {"Si108": 2.399, "Ge12": 2.517, "Ge11": 2.541}, "bond_angles_degrees": [87.2, 96.8, 100.3], "iao_charge": -0.26, "iao_charge_in_the_clean_stack": -0.01}], "largest_move_of_a_host_atom_angstrom": {"within 5 Å": 0.47, "beyond": 0.1}, "localised_orbitals": [{"eV": -0.39, "spin": "both", "filling": 1.0, "share_on_the_near_atoms": 0.49, "largest_shares": {"Ge3": 0.27, "Ge12": 0.07, "Ge17": 0.05}}], "included_correction_for_periodic_images_eV": 0.05}], "passivated_in_HSE06": [{"charge": "0", "net_spin_moment_mu_B": 0, "atoms": [{"atom": "N213", "bonds_angstrom": {"Si108": 1.736, "Ge12": 1.962, "Ge11": 1.995}, "bond_angles_degrees": [107.2, 116.6, 122.1], "iao_charge": -0.92}], "new_bonds_angstrom": {"Ge11–N213": 1.99, "Ge12–N213": 1.96, "Si108–N213": 1.74}, "largest_move_of_a_host_atom_angstrom": {"within 5 Å": 0.55, "beyond": 0.55}, "included_correction_for_periodic_images_eV": 0.0, "near_atoms_angstrom": {"N213": [0.0, 0.0, 0.0], "Si108": [-1.05, -0.65, -1.22], "Ge12": [1.28, -1.12, 0.98], "Ge11": [-1.08, 1.27, 1.09], "O163": [-1.98, -1.71, -0.45], "O172": [-2.02, 0.49, -1.85], "O211": [-0.61, -1.5, -2.56], "O200": [-0.66, 2.57, -2.5], "Ge17": [0.07, -2.71, 2.56], "Ge19": [0.28, 2.78, 2.51], "Ge24": [-2.68, 0.09, 2.65], "Ge20": [2.85, 0.14, 2.48], "Si136": [-2.17, 1.99, -2.41], "Si8": [-2.4, 3.18, 0.1], "Si2": [3.35, -2.22, -0.06], "Si6": [-3.0, -2.74, 0.25], "O207": [-3.08, 2.77, -1.33]}}, {"charge": "−1", "net_spin_moment_mu_B": 1, "atoms": [{"atom": "N213", "bonds_angstrom": {"Si108": 1.728, "Ge11": 1.968, "Ge12": 2.002}, "bond_angles_degrees": [108.1, 118.6, 119.1], "iao_charge": -0.95}], "new_bonds_angstrom": {"Ge11–N213": 1.97, "Ge12–N213": 2.0, "Si108–N213": 1.73}, "largest_move_of_a_host_atom_angstrom": {"within 5 Å": 0.47, "beyond": 0.49}, "hirshfeld_spins": {"Ge12": 0.13, "Si2": 0.12, "Ge11": 0.07, "N213": 0.06}, "hyperfine_couplings_MHz": [{"atom": "Ge12", "isotope": "Ge-73", "isotropic": -222.9, "principal_values": [-227.3, -222.3, -219.1]}, {"atom": "Si2", "isotope": "Si-29", "isotropic": -187.2, "principal_values": [-212.1, -176.3, -173.2]}, {"atom": "N213", "isotope": "N-14", "isotropic": 98.1, "principal_values": [95.1, 96.9, 102.2]}, {"atom": "Ge11", "isotope": "Ge-73", "isotropic": -85.6, "principal_values": [-89.1, -84.6, -83.2]}], "localised_orbitals": [{"eV": 0.89, "spin": "up", "filling": 1.0, "share_on_the_near_atoms": 0.5, "largest_shares": {"Si2": 0.12, "Ge12": 0.12, "N213": 0.06, "Ge11": 0.06}}], "included_correction_for_periodic_images_eV": 0.03}, {"charge": "−2", "net_spin_moment_mu_B": 0, "atoms": [{"atom": "N213", "bonds_angstrom": {"Si108": 1.642, "Ge12": 1.762}, "bond_angles_degrees": [132.0], "iao_charge": -1.06}], "new_bonds_angstrom": {"Ge12–N213": 1.76, "Si108–N213": 1.64}, "largest_move_of_a_host_atom_angstrom": {"within 5 Å": 0.72, "beyond": 0.46}, "localised_orbitals": [{"eV": 0.63, "spin": "both", "filling": 1.0, "share_on_the_near_atoms": 0.48, "largest_shares": {"Ge11": 0.29, "N213": 0.13, "Si8": 0.07, "Ge24": 0.05}}], "included_correction_for_periodic_images_eV": 0.16}], "higher_forms_with_the_passivant": {"charge −2": {"r²SCAN": [{"eV_higher": 0.13, "net_spin_moment_mu_B": 0, "new_bonds_angstrom": {"Ge11–N213": 1.8, "Si108–N213": 1.66}}]}}, "charges_tried_and_not_held_with_the_passivant": {"HSE06": {"+1": "a hole lay in the stack's own filled states, wholly or in part"}, "r²SCAN": {"+1": "a hole lay in the stack's own filled states, wholly or in part", "−1": "an electron lay in the stack's own empty states, wholly or in part"}}, "run_times": ["r²SCAN relaxation in our DFT code, 20 runs (211 to 212 atoms): 55 to 1,352 s each on 16 vCPUs (AMD EPYC, Intel Xeon).", "search of the defect's forms with the learned potential PET-MAD, 2 runs (211 atoms): 161 to 170 s each on 16 vCPUs (AMD EPYC, Intel Xeon).", "r²SCAN single point with a search for lower states in our DFT code, 6 runs (211 to 212 atoms): 139 to 419 s each on 16 vCPUs (AMD EPYC, Intel Xeon).", "r²SCAN rough single points on the proposed forms in our DFT code, 3 runs (211 atoms): 39 to 224 s each on 16 vCPUs (AMD EPYC, AMD EPYC 9755, Intel Xeon 6975P-C).", "HSE06 relaxation in our DFT code, 3 runs (211 to 212 atoms): 328 to 905 s each on 16 vCPUs (AMD EPYC, Intel Xeon).", "HSE06 single point with a search for lower states in our DFT code, 4 runs (211 to 212 atoms): 36 to 41 s each on one H200.", "HSE06 relaxation in our DFT code, 3 runs (211 atoms): 19 to 26 s each on one H200.", "HISS single point with a search for lower states in our DFT code, 2 runs (211 atoms): 52 to 66 s each on one H200.", "HISS single point with a search for lower states in our DFT code, 2 runs (211 to 212 atoms): 58 to 64 s each on one H100.", "TASK single point with a search for lower states in our DFT code, 7 runs (211 to 212 atoms): 135 to 320 s each on 16 vCPUs (AMD EPYC, Intel Xeon).", "HSE06 relaxation in our DFT code, 4 runs (211 atoms): 380 to 1,800 s each on 32 vCPUs (AMD EPYC, AMD EPYC 9755, Intel Xeon).", "HSE06 single point with a search for lower states in our DFT code, 3 runs (211 atoms): 656 to 1,323 s each on 32 vCPUs (AMD EPYC, Intel Xeon).", "HISS single point with a search for lower states in our DFT code, 3 runs (211 atoms): 749 to 1,492 s each on 32 vCPUs (AMD EPYC, Intel Xeon)."]}